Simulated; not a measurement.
{"formula": "GaAs", "space_group": "F-43m", "property": "point defect", "of": {"defect": "N on As's site"}, "method": {"name": "r²SCAN supercell at one k-point, searched from several starting structures in PBEsol, corrected for its size, and set against HSE06's band edges, with the energies of the states that are stable or nearly so from a larger supercell of 128 atoms", "program": "VASP 6.6.1, with our DFT code for the band edges and the permittivity, and pydefect 0.10.1 for the correction", "known_error": "This sort of defect wasn't checked systematically, but donors' levels deeper than 0.1 eV were 0.4 eV from measured ones on average, and anion vacancies' 0.6 eV; formation energies were 0.5 eV off for Schottky and Frenkel pairs, nearly all in halides, and a like calculation of neutral oxygen vacancies was 0.8 eV off; those tests had no larger supercell."}, "notes": ["N₂ is taken as no richer than at 1000 K and 1 bar, and all else is at 0 K.", "An electron that might trap itself beside it wasn't sought. Only the nearest neighbours are listed, so longer bonds may be left out."], "caution": "Some of these results are doubtful; see the notes after them.", "values": {"host_band_gap_eV": 1.35, "stable_charges": [0], "transition_levels": [], "formation_energy_with_fermi_level_at_valence_band_top_eV": {"0": 1.68, "-1": 3.09, "-2": 4.93}, "formation_energy_with_fermi_level_in_mid_gap_eV": 1.68, "growth_for_these_energies": {"favours_the_defect": "most", "chemical_potentials_from_elements_at_0_K_eV": {"N": -1.03, "As": -0.63}, "in_equilibrium_with": ["solid GaN from the Materials Project"]}}, "structure": {"cell": {"a": 5.666}, "sites": [["Ga", "4a", 0, 0, 0], ["As", "4c", 0.25, 0.25, 0.25]], "relaxed_in": "r²SCAN", "starting_structure": "a measured one from the Crystallography Open Database"}, "ground_state": {"method": "r²SCAN", "program": "our DFT code", "energy_above_hull_meV_per_atom": 0, "magnetic_order": "none"}, "notes_on_the_results": {"notes": ["Charges from +2 to −4 were calculated, in a supercell of 54 atoms whose images lie 12.0 Å apart. There, at one mean-value k-point, away from Γ, VASP relaxed 20 defect structures with PBEsol, and then, with r²SCAN, the best at each charge that the defect held. A relaxation stops, often at its first step in the second functional, once it is predicted to gain under 4 meV more in the first or 8 meV in the second, and that gain is counted. One that runs out of steps may have up to 50 meV left. The size correction (after Kumagai and Oba) uses a static permittivity of 13.6.", "Aligned by the mean electrostatic potential, HSE06's valence-band top lies 0.16 eV below r²SCAN's, and its conduction-band bottom 0.25 eV above r²SCAN's, whose gap is 0.94 eV with the supercell's settings. Unless it is said below, a deep level stays put while those edges move, so its depth changes by that edge's shift.", "With r²SCAN, VASP also relaxed the states that are stable or nearly so in a larger supercell, of 128 atoms whose images lie 16.0 Å apart, and corrected them likewise. That changed their energies by −0.21 eV at 0 and −0.14 eV at −1. The results include those changes, while the structures and any other state's energy are the first cell's. Counting from the valence-band top, the first cell alone gave no level in the gap. A still larger cell might move the formation energy by up to as much again, either way.", "The defect is neutral at every Fermi level, with no level in the gap. No negative state was found to be stable in the gap (though the crossing (0/−1) lies only 0.07 eV inside the conduction band).", "At a charge of 0, it has 4 Ga at 2.09 Å, where As had 4 Ga at 2.45 Å.", "These numbers aren't settled, and are only for information. With the Fermi level at the valence-band top, the formation energy came out at 10.31 eV at a charge of −4.", "With the Fermi level at the valence-band top, the formation energy is 7.43 eV at a charge of −3. By these runs that charge is never stable, and in a larger cell the defect may not keep it.", "The remaining notes are on the crystal's structure and ground state.", "At its size, the gap in r²SCAN is typically 20 to 40% too narrow, by our tests, and can be under half the real one."]}, "run_times": {"this_property": ["Our DFT code, r²SCAN single point (2 atoms, 6×6×6 k-mesh): 3 s on 4 vCPUs (AMD EPYC).", "Our DFT code, HSE06 single point with band energies (2 atoms, 7×7×7 k-mesh, bands at 1 k-point): 8 s on 16 vCPUs (AMD EPYC).", "Our DFT code, r²SCAN single point with band energies (2 atoms, 7×7×7 k-mesh, bands at 4 k-points): 4 s on 4 vCPUs (AMD EPYC).", "Our DFT code, r²SCAN DFPT Γ-point phonons, permittivity and Born charges with their ground state (2 atoms, 8×8×8 k-mesh, 8×8×8 k-mesh for the density and further k-points of its own for the field's response): 16 s on 4 vCPUs (Intel Xeon).", "pydefect, finite-size charge corrections, 24 runs: 2 to 3 s each on 4 vCPUs, summing to 50 s.", "Its runs, timed or not, include those on the perfect crystal, and any on an element, but not those behind its hull of competing phases."]}}